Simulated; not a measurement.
{"formula": "BaNiO3", "space_group": "P6_3/mmc", "property": "dielectric response", "method": {"name": "r²SCAN+U (U = 2.4 eV on Ni) perturbation theory, at 0 K", "program": "dft", "known_error": "In our tests against measurements, in r²SCAN without a U, electronic permittivities over 5, in transition metals' compounds, were typically 16% too high (12 crystals)."}, "notes": ["The indices and the reflectance, at normal incidence, hold well below the gap and above the vibrations, and the polarisability is by Clausius and Mossotti's relation. A single permittivity is a mean over directions, and the single index and the reflectance follow from the mean electronic permittivity. The principal indices are listed lowest first, and the birefringence is their spread.", "Tensors have x along a and y in the plane of a and b, and a Born tensor is that of the atom at its site's listed position, with a row for each direction of the field.", "The listed frequencies are harmonic, at Γ and transverse, with each degenerate set given once. Stability away from Γ wasn't calculated.", "The remaining notes are on the crystal's structure and ground state.", "In a compound of low-spin Fe, Co or Ni without moments, the gap in r²SCAN+U can be too wide as well as too narrow."], "caution": "Some of these results are doubtful; see the notes after them.", "structure": {"cell": {"a": 5.65, "c": 4.779}, "sites": [["Ba", "2c", "1/3", "2/3", 0.25], ["Ni", "2a", 0, 0, 0], ["O", "6h", 0.8531, 0.7062, 0.25]], "relaxed_in": "r²SCAN+U (U = 2.4 eV on Ni)", "starting_structure": "a measured one from the Crystallography Open Database"}, "values": {"static_permittivity": null, "electronic_permittivity": 5.5, "ionic_permittivity": null, "refractive_index": 2.34, "principal_refractive_indices": [2.095, 2.095, 2.777], "birefringence": 0.682, "reflectance_below_the_gap": 0.162, "electronic_polarisability_Å3_per_formula_unit": 9.46, "static_permittivity_tensor": null, "electronic_permittivity_tensor": [[4.39, 0, 0], [0, 4.39, 0], [0, 0, 7.71]], "born_charges_e": [{"site": "Ba", "mean": 3.06, "tensor": [[3.26, 0, 0], [0, 3.26, 0], [0, 0, 2.65]]}, {"site": "Ni", "mean": 2.45, "tensor": [[1.2, 0, 0], [0, 1.2, 0], [0, 0, 4.94]]}, {"site": "O", "mean": -1.84, "tensor": [[-1.04, 0, 0], [0, -1.94, 0], [0, 0, -2.53]]}], "infrared_active_frequencies_cm-1": [33, 140, 430, 488, 617], "permittivity_that_each_adds": null, "other_optical_frequencies_cm-1": [73, 118, 181, 307, 339, 353, 442, 461, 493, 530, 536, 642, 647], "highest_polar_longitudinal_frequency_cm-1": 668}, "ground_state": {"method": "r²SCAN+U", "program": "dft", "energy_above_hull_meV_per_atom": 0, "magnetic_order": "none"}, "notes_on_the_results": {"notes": ["The static permittivity is too unsure to count as a result. It rests on a polar vibration so soft, at 33 cm⁻¹, that a small error in the forces would change it by more than a fifth. As calculated, the static permittivity would be 12.2 in the plane of a and b and 98.8 along c, with a mean of 41.1. The polar vibrations' mean frequency, weighted by what each adds and taken over inverse squares, is only roughly 36 cm⁻¹.", "The lowest optical vibration's kinetic energy is 44% Ba, 30% Ni and 26% O, and the highest one's 53% O and 47% Ni.", "The structure's symmetry forbids piezoelectricity."]}, "run_times": {"this_property": ["r²SCAN+U DFPT Γ-point phonons, permittivity and Born charges with their ground state (10 atoms, 150 k-points, 6×6×6 k-mesh for the field's response in a reduced basis): 3.2 min on 16 vCPUs (AMD EPYC)."]}}